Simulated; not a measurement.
{"formula": "Fe2CoSn3", "space_group": "Cmmm", "property": "magnetic moments under pressure", "method": {"name": "r²SCAN, from cells of slightly less and more volume with the shape and atoms relaxed, at 0 K", "program": "dft", "known_error": "In our tests of r²SCAN on three strongly magnetic metals, the net moment's fall with pressure was within 12% of the measured one in two of them, but three times too small in YFe₂, and in 29 crystals whose d ln m/d ln V was 1 or more, another meta-GGA found no magnetic order in half, and typically differed by a factor of two in the rest."}, "notes": ["The values leave out spin–orbit coupling.", "The remaining notes are on the crystal's structure and ground state.", "r²SCAN puts the magnetic metals Cr, Fe and Co too low in energy beside many of their compounds, so one that has been made can seem unstable, most of all where that element is among its competing phases. r²SCAN puts grey tin, the reference for Sn, about 0.1 eV per atom too far below white tin, the metal (against the real difference in Mehl et al., arXiv:2010.07168). So a metal's formation energy can be about 0.1 eV too high for each Sn atom, as our fit to measured intermetallics also finds, with a wide scatter. That changes its energy above the hull only where elemental Sn is a competing phase.", "r²SCAN can give a metal moments that are too large, or that the real one lacks, and can choose the wrong order."], "values": {"log_moment_slope_with_log_volume": 0.79, "hydrostatic_bulk_modulus_GPa": 95.8}, "structure": {"cell": {"a": 5.29, "b": 9.184, "c": 4.507}, "sites": [["Fe", "4e", 0.25, 0.25, 0], ["Co", "2a", 0, 0, 0], ["Sn", "2b", 0.5, 0, 0], ["Sn", "4j", 0, 0.1674, 0.5]], "relaxed_in": "r²SCAN", "starting_structure": "a calculated one from the Open Quantum Materials Database"}, "ground_state": {"method": "r²SCAN", "program": "dft", "energy_above_hull_meV_per_atom": 167, "magnetic_order": "ferromagnetic"}, "notes_on_the_results": {"notes": ["With 2% less and more volume (steps of 0.02 in ln V), and the shape and atoms relaxed, in the same magnetic order, the pressure changes by +2.01 and −1.82 GPa, which is a bulk modulus of 95.8 GPa. Each 1% of volume changes a by 0.30%, b by 0.30% and c by 0.39%.", "The integral of the spin density's size, which is 1.29 μB per atom, changes by −1.60% when squeezed and by +1.54% when stretched, so d ln m/d ln V is 0.79. The net moment changes by −0.098 and +0.093 μB per formula unit."]}, "run_times": {"this_property": ["r²SCAN relaxation in a fixed cell, 6 runs (6 atoms, 768 k-points, spin-polarised): from 17 s (1 step) to 33 s (3 steps) on 16 vCPUs (AMD EPYC), summing to 2.2 min."]}}